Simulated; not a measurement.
{"series": "Loss of NCMe from M(CO)5(NCMe) as a neutral molecule, in the gas", "what_changes": "the central atom, M", "about": "These values are gathered from the members' own records, and the series may have further members that aren't given here. A pair of members is compared in the methods that have both. The methods disagree on it if two put it in opposite orders, each by more than any stated margin, and it's otherwise too close to tell if one is within that margin. Signs are counted likewise. A percentage is null where the mean size is within the margin. Agreement between methods doesn't show that they're right.", "quantities": [{"quantity": "the reaction's enthalpy at 298 K, in kJ/mol", "methods_and_checks": ["Single points, in Gaussian bases, on PBE0-D3(BJ) structures, with shared vibrational and spin–orbit terms. CCSD(T) is in a triple-zeta basis, with MP2's correction to quadruple zeta. A member may never have been made. The check that follows covers only the members that are marked as within it. On 25 measured binding enthalpies of neutral ligands (mostly CO on transition metals, and amines and ethers on group 13), ωB97M-V is off by a mean of 13 kJ/mol (12%), and misses the marks that were set beforehand."], "members": [{"member": "Cr(CO)5(NCMe)", "note": "It's within the check. The DFT code warned of Cr(CO)5(NCMe) in CCSD(T) (failed full ci check), so that method's value is less sure.", "ωB97M-V": 116.7, "PBE0-D3(BJ)": 129.4, "r²SCAN-D4": 133.3, "ωB97M(2)": 141.5, "CCSD(T)": 133.4}, {"member": "Mo(CO)5(NCMe)", "note": "It's within the check. ", "ωB97M-V": 117.8, "PBE0-D3(BJ)": 127.1, "r²SCAN-D4": 128.5, "ωB97M(2)": 130.0, "CCSD(T)": 125.9}, {"member": "W(CO)5(NCMe)", "note": "It's within the check. ", "ωB97M-V": 139.1, "PBE0-D3(BJ)": 149.0, "r²SCAN-D4": 150.1, "ωB97M(2)": 150.6, "CCSD(T)": 143.7}], "agreement": {"margin": 4.0, "all methods": {"on_each_member's_sign": {"agree": 3, "disagree": 0}, "on_each_pair's_order": {"agree": 2, "disagree": 0, "too_close_to_tell": 1}}, "PBE0-D3(BJ) against ωB97M-V": {"on_each_member's_sign": {"agree": 3, "disagree": 0}, "on_each_pair's_order": {"agree": 2, "disagree": 0, "too_close_to_tell": 1}, "mean_difference": 10.6, "mean_absolute_difference_as_percent_of_the_mean_size": 8.5, "mean_absolute_difference_in_changes_between_members_as_percent_of_their_mean_size": 15.2}, "r²SCAN-D4 against ωB97M-V": {"on_each_member's_sign": {"agree": 3, "disagree": 0}, "on_each_pair's_order": {"agree": 2, "disagree": 0, "too_close_to_tell": 1}, "mean_difference": 12.8, "mean_absolute_difference_as_percent_of_the_mean_size": 10.3, "mean_absolute_difference_in_changes_between_members_as_percent_of_their_mean_size": 26.3}, "ωB97M(2) against ωB97M-V": {"on_each_member's_sign": {"agree": 3, "disagree": 0}, "on_each_pair's_order": {"agree": 2, "disagree": 0, "too_close_to_tell": 1}, "mean_difference": 16.2, "mean_absolute_difference_as_percent_of_the_mean_size": 13.0, "mean_absolute_difference_in_changes_between_members_as_percent_of_their_mean_size": 59.4}, "CCSD(T) against ωB97M-V": {"on_each_member's_sign": {"agree": 3, "disagree": 0}, "on_each_pair's_order": {"agree": 2, "disagree": 0, "too_close_to_tell": 1}, "mean_difference": 9.8, "mean_absolute_difference_as_percent_of_the_mean_size": 7.9, "mean_absolute_difference_in_changes_between_members_as_percent_of_their_mean_size": 54.0}}}, {"quantity": "the length of the bond that breaks, in Å", "methods_and_checks": ["Relaxed in PBE0-D3(BJ), in the DFT code. On 33 measured gas-phase bond lengths, PBE0-D3(BJ) is off by a mean of 0.009 Å (0.5%), and passes the marks that were set beforehand."], "members": [{"member": "Cr(CO)5(NCMe)", "PBE0-D3(BJ)": 2.026}, {"member": "Mo(CO)5(NCMe)", "PBE0-D3(BJ)": 2.179}, {"member": "W(CO)5(NCMe)", "PBE0-D3(BJ)": 2.155}]}]}